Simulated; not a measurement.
{"formula": "Ti3VGe2C2", "space_group": "P3m1", "property": "magnetic moments under pressure", "method": {"name": "r²SCAN, from cells of slightly less and more volume with the shape and atoms relaxed, at 0 K", "program": "dft", "known_error": "In our tests of r²SCAN on three strongly magnetic metals, the net moment's fall with pressure was within 12% of the measured one in two of them, but three times too small in YFe₂, and in 29 crystals whose d ln m/d ln V was 1 or more, another meta-GGA found no magnetic order in half, and typically differed by a factor of two in the rest."}, "notes": ["The remaining notes are on the crystal's structure and ground state.", "r²SCAN can give a metal moments that are too large, or that the real one lacks, and can choose the wrong order."], "caution": "The crystal's structure or ground state is in some doubt; see the notes after the results.", "structure": {"cell": {"a": 3.059, "c": 12.721}, "sites": [["Ti", "1a", 0, 0, 0], ["Ti", "1a", 0, 0, 0.3269], ["Ti", "1b", "1/3", "2/3", 0.5097], ["V", "1b", "1/3", "2/3", 0.8254], ["Ge", "1a", 0, 0, 0.6724], ["Ge", "1b", "1/3", "2/3", 0.1636], ["C", "1c", "2/3", "1/3", 0.418], ["C", "1c", "2/3", "1/3", 0.9088]], "relaxed_in": "r²SCAN", "starting_structure": "a calculated one from the Open Quantum Materials Database"}, "values": {"log_moment_slope_with_log_volume": 3.93, "hydrostatic_bulk_modulus_GPa": 171}, "ground_state": {"method": "r²SCAN", "program": "dft", "energy_above_hull_meV_per_atom": 11, "magnetic_order": "ferromagnetic", "kind_of_order_is_decided_in_this_method": false}, "notes_on_the_results": {"notes": ["With 2% less and more volume (steps of 0.02 in ln V), and the shape and atoms relaxed, in the same magnetic order, the pressure changes by +3.57 and −3.26 GPa, which is a bulk modulus of 171 GPa. Each 1% of volume changes a by 0.36% and c by 0.29%.", "The integral of the spin density's size, which is 0.09 μB per atom, changes by −7.83% when squeezed and by +7.89% when stretched, so d ln m/d ln V is 3.93. The net moment changes by −0.042 and +0.043 μB per formula unit.", "The remaining notes are on the crystal's structure and ground state.", "The magnetic order is undecided, since the lowest states are too close to rank with confidence."]}, "run_times": {"this_property": ["r²SCAN relaxation in a fixed cell, 5 runs (8 atoms, 972 k-points, spin-polarised): from 29 s (1 step) to 48 s (4 steps) on 16 vCPUs (Intel Xeon), summing to 3.2 min."]}}